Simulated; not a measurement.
{"formula": "Ni5Sb", "space_group": "Cmmm", "property": "magnetic ordering temperature, exchange couplings and magnons", "method": {"name": "r²SCAN linear response, with a classical Monte Carlo", "program": "The DFT code and UppASD 6.0.2"}, "notes": ["The spins are turned slightly, with all the electrons free to relax, and the energy is mapped on E = −Σ J e·e over pairs of unit vectors, so a positive J favours parallel spins.", "The model leaves out anisotropy, which can hold a collinear order against a small gain.", "The Curie–Weiss temperature is much rougher than an ordering temperature, and can have the wrong sign where couplings compete.", "A coupling's neighbours are the number of such pairs that an atom of its first site has, on average.", "An element's sites are numbered as they come in the structure.", "The values leave out spin–orbit coupling."], "caution": "Some of these results are doubtful; see the notes after them.", "structure": {"cell": {"a": 3.666, "b": 10.689, "c": 3.64}, "sites": [["Ni", "2a", 0, 0, 0], ["Ni", "4i", 0, 0.3265, 0], ["Ni", "4j", 0, 0.1715, 0.5], ["Sb", "2c", 0.5, 0, 0.5]], "relaxed_in": "r²SCAN", "starting_structure": "a calculated one from the Alexandria database"}, "values": {"curie_temperature_K": null, "mean_field_temperature_K": null, "curie_weiss_temperature_K": 156, "model_keeps_the_order": false, "magnon_bandwidth_meV": null, "mean_spins_with_what_they_induce_μB": {"Ni2": 0.34, "Ni3": 0.46}, "chief_couplings": [{"pair": "Ni2–Ni2", "distance_Å": 2.46, "neighbours": 2, "J_meV": 4.69}, {"pair": "Ni2–Ni2", "distance_Å": 3.64, "neighbours": 2, "J_meV": -0.66}, {"pair": "Ni2–Ni3", "distance_Å": 2.46, "neighbours": 2, "J_meV": 6.01}, {"pair": "Ni2–Ni3", "distance_Å": 2.58, "neighbours": 4, "J_meV": 5.5}, {"pair": "Ni2–Ni3", "distance_Å": 4.5, "neighbours": 4, "J_meV": -1.53}, {"pair": "Ni3–Ni3", "distance_Å": 2.49, "neighbours": 2, "J_meV": 4.92}, {"pair": "Ni3–Ni3", "distance_Å": 3.64, "neighbours": 2, "J_meV": -0.08}, {"pair": "Ni3–Ni3", "distance_Å": 3.67, "neighbours": 2, "J_meV": -1.62}, {"pair": "Ni3–Ni3", "distance_Å": 3.67, "neighbours": 1, "J_meV": -0.25}, {"pair": "Ni3–Ni3", "distance_Å": 5.17, "neighbours": 2, "J_meV": 4.51}, {"pair": "Ni3–Ni3", "distance_Å": 5.17, "neighbours": 4, "J_meV": 0.7}]}, "ground_state": {"method": "r²SCAN", "program": "dft", "energy_above_hull_meV_per_atom": 61, "magnetic_order": "ferromagnetic"}, "notes_on_the_results": {"notes": ["In this calculation it is a metal. The moment on Ni1 (0.13 μB) counts as induced, and not as a spin. Induced moments are by Hirshfeld's partitioning.", "All of one atom's couplings add up to: Ni2 +37.7, Ni3 +43.5 meV. The model fades them out between 12 and 24 Å, and each sum is of the faded ones, though the chief couplings are given whole.", "Cooled in UppASD, the model ends in a spiral with a period of about 19 Å, 2.0 meV per spin below this order. That gain is 8.9% of the cooled state's energy. In that state the Ni2–Ni3 pairs at 4.50 Å that are parallel in this order have a mean cosine of −0.44, and the Ni3–Ni3 pairs at 5.17 Å that are parallel in this order have a mean cosine of +0.59.", "In a classical Monte Carlo (UppASD) the cooled state orders at 125 K, against 172 K in mean field. Since that state isn't the collinear order that was calculated, neither of its temperatures is given as a value. Couplings from small turns may not hold so far from the calculated order, so they suggest only that turning some spins would lower it. Moments this small change their size as they turn, which the model leaves out, so the temperatures may be wrong by a factor of two or more.", "The response is on a k-mesh of 1,500 points, with a smearing of 0.1 eV.", "A metal's distant couplings converge slowly. In our test on 142 metals of up to 16 atoms, by the force theorem, a k-mesh 1.5 times as fine, with the couplings faded out by 36 Å, changed the mean-field temperature by a median 1%. It changed those stiffnesses and magnon speeds that we would give as values by a median 3%, and one in ten by over 14%, and it reversed the order's stability against small turns in 9 of the metals.", "The remaining notes are on the crystal's structure and ground state.", "Another structure of this formula, one from Alexandria in space group C2/m, lies 7 meV per atom below the crystal.", "DFT often gives a metal weak moments that the real one lacks, so this one's may not be real."]}, "run_times": {"this_property": ["r²SCAN single point (6 atoms, 216 k-points, spin-polarised, light settings): 14 s on 4 vCPUs (Intel Xeon).", "r²SCAN single point with exchange couplings (6 atoms, 1,500 k-points, spin-polarised): 6.7 min on 8 vCPUs (Intel Xeon).", "UppASD, classical Heisenberg Monte Carlo temperature scan with the model's ground state (4 spins and 6,520 couplings per cell, supercells of some thousands of spins): 14 min on 4 vCPUs (AMD EPYC).", "Together these used 1.9 vCPU-hours."]}}